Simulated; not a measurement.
{"formula": "VO(SO4)", "space_group": "P4/n", "property": "surface energy and band edges", "of": {"face": "(1 0 1)", "termination": "O, with O at 0.42 Å and O at 1.25 Å beneath it as cut"}, "method": {"name": "r²SCAN+U+rVV10 (U = 1 eV on V) on a slab", "program": "dft"}, "notes": ["The cut isn't flat, but goes round some atoms.", "The cut breaks 8.7 V–O (2.00 to 2.36 Å) bonds per nm², for the two new faces together.", "In the slab, the orbitals that have a U started from the crystal's own filling. The free atoms were slightly shaken. The outer ions' other fillings weren't searched, and one may lie lower.", "The slab is bare and stoichiometric. A learned potential (PET-OMat) chose its cut and starting positions, from which r²SCAN+U+rVV10 relaxed it.", "The remaining notes are on the crystal's structure and ground state.", "A real form can lie above another if it is made at high pressure or temperature. DFT can also misrank two forms, as r²SCAN puts rutile above anatase, and hcp Co above bcc.", "r²SCAN+U+rVV10 can choose the wrong magnetic order, or give one to a crystal that really has none.", "A U can give moments to a compound with one d electron that really has none, as it does the metal SrVO₃, and VO₂, whose ions really pair."], "caution": "Some of these results are doubtful; see the notes after them.", "structure": {"origin_choice": 2, "cell": {"a": 6.233, "c": 3.955}, "sites": [["V", "2c", 0.25, 0.25, 0.1258], ["S", "2a", 0.25, 0.75, 0], ["O", "2c", 0.25, 0.25, 0.7216], ["O", "8g", 0.0626, 0.7042, 0.7832]], "relaxed_in": "r²SCAN+U+rVV10 (U = 1 eV on V)", "starting_structure": "a measured one from the Crystallography Open Database", "slab": {"atoms": 56, "thickness_A": 13.4, "surface_cell": {"a": 6.23, "b": 7.38, "gamma": 90.0}}}, "values": {"surface_energy_J_per_m2": null, "ionisation_energy_eV": null, "electron_affinity_eV": null}, "ground_state": {"method": "r²SCAN+U+rVV10", "program": "dft", "energy_above_hull_meV_per_atom": 11, "magnetic_order": "ferromagnetic", "kind_of_order_is_decided_in_this_method": false}, "notes_on_the_results": {"notes": ["The slab, or the cell that it's set against, may not have kept the crystal's state of spins and orbitals. So its figures are unreliable, and none is given as a value.", "The remaining notes are on the crystal's structure and ground state.", "The crystal lies 11 meV per atom above another structure of this formula, a measured one (COD 1557985) in space group Pnma.", "The magnetic order is undecided, since the lowest states are too close to rank with confidence.", "The gap depends on the order: in r²SCAN+U+rVV10 and on the same k-points, another state, with opposed spins and no net moment, has a gap that is 0.32 eV wider."], "on_the_method": {"known_error": "None applies, since it gives no value."}}, "run_times": {"this_property": ["The learned potential PET-OMat, first guess at the structure, which DFT may not use (14 atoms): 13 s on 4 vCPUs (AMD EPYC).", "The learned potential PET-OMat, screening and relaxations of candidate slabs, 4 runs: from 2.6 min (at most 96 atoms, 1 face) to 9.8 min (at most 96 atoms, 12 faces) on 16 vCPUs (AMD EPYC), summing to 20 min.", "r²SCAN+U+rVV10 relaxation in a fixed cell, 7 runs (spin-polarised): from 18 s (14 atoms, 81 k-points, 6 steps) to 4.4 min (56 atoms, 9 k-points, cell with vacuum, 12 steps) on 16 vCPUs (AMD EPYC), summing to 11 min.", "r²SCAN+U+rVV10 single point, 3 runs (14 atoms, spin-polarised): from 12 s (112 k-points) to 21 s (81 k-points) on 4 vCPUs (AMD EPYC), summing to 53 s.", "r²SCAN+U+rVV10 single point, 5 runs (spin-polarised, cell with vacuum): from 18 s (42 atoms, 4 k-points) to 88 s (70 atoms, 16 k-points) on 16 vCPUs (AMD EPYC), summing to 4.5 min.", "r²SCAN+U+rVV10 single point with band energies (70 atoms, 16 k-points, bands at 20 k-points, spin-polarised, cell with vacuum): 2.3 min on 16 vCPUs (AMD EPYC).", "r²SCAN+U+rVV10 single point with band energies (14 atoms, 54 k-points, bands at 1 k-point, spin-polarised): 9 s on 4 vCPUs (AMD EPYC).", "HSE06 single point with band energies (14 atoms, 54 k-points, bands at 3 k-points, spin-polarised): 22 s on 16 vCPUs (AMD EPYC).", "HSE06 single point (42 atoms, 4 k-points, spin-polarised, cell with vacuum): 13 min on 16 vCPUs (AMD EPYC).", "Together these used 14 vCPU-hours.", "These runs were for 3 cuts of its faces together."]}}